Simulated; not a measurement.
{"material": "amorphous SiO₂/largely crystalline HfO₂ with an oxide layer of 75% Sn and 25% Ce", "family": "dipole layers between amorphous silica and largely crystalline hafnia", "design": {"dopant": "Sn", "codopant": "Ce", "share": 25}, "added_cations_1e14_per_cm2": {"Ce": 1.81, "Sn": 5.44}, "method": "Learned potentials made this structure. NEP89 quenched the two films, and PET-MAD relaxed them, and then, with every mass set to 25 u, melted the middle of the stack at 5000 K, held it at 3200 K for 4.5 ps, cooled it to 1400 K in 9 ps and then to 100 K, and relaxed it. r²SCAN at 500 eV (PAW, Γ point, dipole correction) then relaxed it for up to 12 steps, towards 0.12 eV/Å. Atoms tagged 0 stayed where the potentials put them, and those tagged 2 moved as one body. The undoped stacks' and crystalline oxides' values were calculated beforehand in the DFT code, with the same PAW files. A threshold shift is the vacuum step of a blank, which is the same stack with a layer of HfO₂, less this stack's.", "check_against_measurements": "This method missed its check: for six elements, differences between mean shifts were 0.32 V off, where 0.25 was allowed and predicting no change gives 0.44. That supports a large change's direction, and not its size. The other quantities are unchecked. No measured shift was compared for Ce. No measured shift was compared for Sn.", "limits": "There is no silicon channel, gate metal or fixed charge, and the layer was put at the interface by hand. The potentials have no explicit long-range electrostatics. PET-MAD's energies favour large dipoles more than r²SCAN's do, so it probably exaggerates differences between layers. The slab's free faces can set its gap. The melt's height is fixed by an assumed volume for each oxide, which the added thickness mostly repeats.", "note": "This is one small glass. Its step scatters from glass to glass by 0.6 to 1.2 V, depending on the layer, so only the mean of many is a prediction. A state's shares are as the DFT code divides it among the atoms, and another division would give other shares.", "zero_of_the_shifts": "The blank only adds HfO₂ to HfO₂, which should shift nothing, yet its vacuum step lies 0.26 ± 0.05 V from that of the stack with no layer, for an unknown cause. So the zero of these shifts is unsure by about that much, and those from the blank were mostly more negative than the measured ones. This layer's mean shift is negative from the blank and positive from the stack with no layer, so the calculation doesn't show which way it moves a threshold.", "threshold_shift_of_all_cells_V": {"mean": -0.17, "standard_error": 0.061, "cells": 120, "mean_from_the_stack_with_no_layer": 0.108}, "r2SCAN": {"vacuum_step_hafnia_less_silica_eV": -2.39, "slab_gap_eV": 1.34, "highest_filled_state_shares": {"Si": 0.03, "O": 0.97, "Hf": 0.0, "Ce": 0.0, "Sn": 0.0}, "lowest_empty_state_shares": {"Si": 0.0, "O": 0.04, "Hf": 0.0, "Ce": 0.96, "Sn": 0.0}, "threshold_shift_V": 0.085, "largest_force_left_eV_per_angstrom": 0.102, "dopants": {"Ce": {"effective_coordination_number": 5.93, "oxygen_bond_angstrom": 2.315, "share_of_its_oxygens_on_Si": 0.54, "share_of_its_oxygens_on_Hf": 0.62}, "Sn": {"effective_coordination_number": 4.88, "oxygen_bond_angstrom": 2.022, "share_of_its_oxygens_on_Si": 0.54, "share_of_its_oxygens_on_Hf": 0.43}}, "Si_O_Si_bridges": 36, "oxygens_on_one_Si": 24, "O_O_bonds": 0}, "structure_from_the_learned_potentials": {"cell_angstrom": [10.5, 10.5, 29.0], "elements": "Si O Si Si Si O O Si O O Si O O O O O Si O Si O O O O Si O Si Si O O O O Si O O O Si Si Si O O O Si Si Si Si O Si O O O O O O Si O O Si O O O O O O O O O Si O O Si O O Hf Hf O O O O Hf O Hf O O O O O O O Hf O O O O Hf Hf O O O Hf Hf O O Hf Hf O O O Hf O O O O O O O Hf Hf O Hf O O O O O O O O Hf O Hf O Hf Hf O O Hf O Hf O Hf O Hf Hf O O O O Ce Sn O O Sn O O O Ce Sn Sn O Sn O O O Sn O O O O", "tags": "000101000001100001110101011000110100001110110110101011000011010011101011212221211122111211212222122122212211221122212211112211121211211221221111111111111111111111111111", "positions_angstrom": [[4.517, 4.554, 6.013], [3.075, 4.313, 6.706], [4.161, 9.939, 6.03], [7.293, 6.529, 14.269], [8.043, 7.101, 6.096], [4.092, 0.577, 10.099], [4.951, 3.144, 5.356], [3.866, 0.668, 8.511], [1.1, 3.578, 8.373], [8.564, 9.489, 8.461], [5.426, 1.963, 6.373], [2.28, 1.664, 11.868], [10.241, 5.379, 16.826], [9.339, 2.092, 8.101], [1.422, 2.11, 6.266], [8.844, 5.83, 5.499], [1.598, 0.598, 6.846], [5.926, 5.812, 14.797], [5.33, 3.871, 12.224], [8.068, 8.139, 10.602], [9.036, 8.365, 6.158], [5.067, 9.312, 15.705], [6.899, 2.22, 6.939], [1.018, 8.229, 13.426], [2.257, 0.732, 8.325], [7.02, 8.177, 11.827], [9.193, 9.126, 9.944], [7.51, 6.721, 7.593], [4.508, 1.939, 7.727], [8.569, 0.456, 6.204], [9.326, 10.443, 10.855], [1.314, 7.503, 10.668], [5.689, 4.797, 7.12], [5.253, 3.193, 13.746], [2.621, 10.382, 5.811], [6.006, 6.187, 7.892], [9.541, 4.578, 6.215], [8.461, 1.982, 6.72], [7.244, 9.522, 12.732], [5.695, 6.022, 9.441], [0.16, 8.327, 9.863], [9.264, 9.726, 6.994], [1.304, 2.429, 12.926], [0.399, 5.334, 12.576], [1.624, 3.633, 6.82], [6.854, 4.073, 11.756], [3.098, 5.16, 17.062], [5.227, 0.574, 5.558], [7.371, 6.856, 12.717], [0.638, 4.596, 5.955], [1.821, 8.521, 14.79], [5.017, 7.252, 7.171], [1.4, 4.056, 12.741], [3.839, 1.392, 11.482], [9.304, 4.631, 7.848], [4.519, 5.859, 5.022], [5.155, 7.275, 5.545], [0.322, 10.137, 7.039], [10.169, 9.053, 13.242], [4.493, 5.273, 12.113], [6.736, 7.377, 5.161], [1.837, 8.28, 12.026], [4.384, 8.617, 5.123], [4.37, 9.854, 7.669], [0.684, 6.089, 11.17], [9.673, 3.466, 10.286], [8.926, 4.736, 15.998], [8.979, 3.137, 5.698], [4.538, 0.551, 12.695], [10.008, 3.449, 8.733], [4.578, 2.805, 11.259], [9.42, 4.776, 12.728], [3.731, 3.13, 22.458], [8.132, 8.92, 16.626], [8.974, 1.719, 21.973], [3.733, 1.757, 23.932], [1.983, 4.248, 22.156], [2.243, 0.235, 18.167], [0.232, 3.133, 22.453], [1.361, 8.039, 17.864], [1.824, 1.691, 19.763], [8.695, 5.313, 19.122], [5.479, 1.719, 21.972], [3.728, 7.017, 23.903], [8.351, 0.036, 15.012], [0.343, 8.294, 20.298], [0.097, 0.434, 19.647], [1.986, 9.504, 22.144], [5.519, 7.674, 19.503], [6.659, 7.774, 17.624], [7.231, 4.578, 23.977], [10.248, 1.908, 12.695], [3.728, 4.575, 23.978], [0.234, 8.387, 22.424], [5.479, 5.726, 23.542], [8.98, 4.244, 22.161], [5.732, 2.8, 18.206], [3.737, 9.813, 23.962], [8.984, 0.463, 23.55], [9.113, 7.134, 19.879], [5.479, 4.245, 22.166], [0.233, 4.578, 23.971], [7.234, 8.384, 22.428], [1.921, 7.128, 19.677], [0.23, 7.017, 23.896], [5.477, 6.972, 21.95], [7.25, 3.028, 20.328], [5.341, 7.314, 16.202], [5.488, 9.502, 22.147], [1.983, 6.977, 21.946], [9.917, 8.448, 16.023], [7.121, 7.931, 15.108], [7.228, 1.759, 23.934], [0.235, 9.815, 23.962], [0.233, 1.758, 23.923], [8.84, 1.501, 19.839], [3.735, 8.385, 22.426], [7.228, 7.018, 23.905], [6.95, 4.342, 18.788], [3.655, 8.009, 20.312], [9.414, 3.3, 15.436], [6.819, 1.912, 15.786], [8.975, 6.974, 21.947], [7.238, 9.814, 23.967], [1.717, 2.078, 14.44], [1.393, 2.808, 18.132], [7.492, 4.57, 16.791], [1.983, 5.726, 23.535], [0.218, 2.969, 20.333], [7.228, 3.131, 22.459], [4.101, 7.969, 17.762], [5.586, 1.525, 19.8], [8.981, 5.725, 23.537], [0.27, 0.783, 16.545], [4.705, 5.46, 17.068], [5.486, 0.463, 23.551], [1.987, 1.721, 21.971], [2.036, 1.881, 16.346], [8.983, 9.502, 22.145], [1.986, 0.463, 23.548], [3.11, 3.66, 16.444], [0.08, 4.325, 18.732], [0.21, 9.776, 17.996], [3.878, 1.128, 16.187], [5.451, 8.164, 11.436], [8.618, 5.838, 14.869], [0.633, 6.573, 13.707], [5.422, 3.504, 15.872], [8.836, 1.61, 16.318], [5.796, 5.762, 19.448], [8.584, 0.15, 17.709], [0.908, 7.158, 16.029], [7.269, 0.474, 20.106], [2.554, 6.131, 15.896], [7.307, 8.06, 20.33], [6.01, 0.484, 14.119], [8.616, 3.19, 11.923], [4.0, 9.964, 17.331], [7.696, 1.616, 12.798], [9.061, 0.102, 12.837], [0.384, 5.818, 20.01], [3.672, 2.336, 20.198], [9.176, 8.356, 18.333], [4.418, 6.664, 10.741], [2.249, 5.391, 18.433], [5.065, 10.29, 18.939], [9.004, 2.79, 18.207], [2.718, 7.187, 9.895]]}, "structure_after_r2SCAN": {"cell_angstrom": [10.5, 10.5, 29.0], "elements": "Si O Si Si Si O O Si O O Si O O O O O Si O Si O O O O Si O Si Si O O O O Si O O O Si Si Si O O O Si Si Si Si O Si O O O O O O Si O O Si O O O O O O O O O Si O O Si O O Hf Hf O O O O Hf O Hf O O O O O O O Hf O O O O Hf Hf O O O Hf Hf O O Hf Hf O O O Hf O O O O O O O Hf Hf O Hf O O O O O O O O Hf O Hf O Hf Hf O O Hf O Hf O Hf O Hf Hf O O O O Ce Sn O O Sn O O O Ce Sn Sn O Sn O O O Sn O O O O", "tags": "000101000001100001110101011000110100001110110110101011000011010011101011212221211122111211212222122122212211221122212211112211121211211221221111111111111111111111111111", "positions_angstrom": [[4.517, 4.554, 6.013], [3.075, 4.313, 6.706], [4.161, 9.939, 6.03], [7.318, 6.856, 14.268], [8.043, 7.101, 6.096], [4.112, 0.691, 10.105], [4.951, 3.144, 5.356], [3.866, 0.668, 8.511], [1.1, 3.578, 8.373], [8.564, 9.489, 8.461], [5.426, 1.963, 6.373], [2.321, 1.832, 11.837], [10.442, 5.737, 16.686], [9.339, 2.092, 8.101], [1.422, 2.11, 6.266], [8.844, 5.83, 5.499], [1.598, 0.598, 6.846], [5.975, 6.131, 14.851], [5.375, 4.073, 12.202], [8.16, 8.292, 10.65], [9.036, 8.365, 6.158], [5.111, 9.734, 15.7], [6.899, 2.22, 6.939], [1.047, 8.417, 13.296], [2.257, 0.732, 8.325], [7.035, 8.411, 11.785], [9.252, 9.258, 9.928], [7.51, 6.721, 7.593], [4.508, 1.939, 7.727], [8.569, 0.456, 6.204], [9.376, 10.622, 10.786], [1.391, 7.684, 10.579], [5.689, 4.797, 7.12], [5.365, 3.408, 13.743], [2.621, 10.382, 5.811], [6.006, 6.187, 7.892], [9.541, 4.578, 6.215], [8.461, 1.982, 6.72], [7.267, 9.77, 12.68], [5.704, 6.038, 9.45], [0.223, 8.497, 9.8], [9.264, 9.726, 6.994], [1.374, 2.63, 12.894], [0.487, 5.54, 12.508], [1.624, 3.633, 6.82], [6.899, 4.29, 11.74], [3.314, 5.624, 17.032], [5.227, 0.574, 5.558], [7.29, 7.097, 12.706], [0.638, 4.596, 5.955], [1.842, 8.865, 14.622], [5.017, 7.252, 7.171], [1.456, 4.242, 12.652], [3.878, 1.56, 11.452], [9.304, 4.631, 7.848], [4.519, 5.859, 5.022], [5.155, 7.275, 5.545], [0.322, 10.137, 7.039], [10.142, 9.143, 13.077], [4.52, 5.467, 12.111], [6.736, 7.377, 5.161], [1.903, 8.484, 11.925], [4.384, 8.617, 5.123], [4.37, 9.854, 7.669], [0.762, 6.276, 11.096], [9.708, 3.514, 10.29], [9.088, 5.112, 15.898], [8.979, 3.137, 5.698], [4.577, 0.762, 12.705], [10.008, 3.449, 8.733], [4.633, 2.973, 11.264], [9.489, 5.021, 12.672], [3.936, 3.766, 22.402], [8.306, 9.251, 16.519], [9.18, 2.355, 21.917], [3.938, 2.393, 23.877], [2.189, 4.883, 22.1], [2.421, 0.723, 18.206], [0.438, 3.769, 22.398], [1.523, 8.567, 17.743], [2.026, 2.244, 19.724], [8.87, 5.843, 19.042], [5.685, 2.355, 21.916], [3.934, 7.653, 23.848], [8.548, 0.36, 14.913], [0.558, 8.91, 20.174], [0.262, 1.032, 19.663], [2.191, 10.14, 22.088], [5.721, 8.223, 19.511], [6.781, 8.206, 17.578], [7.437, 5.214, 23.921], [10.316, 2.088, 12.741], [3.933, 5.211, 23.923], [0.44, 9.023, 22.369], [5.685, 6.361, 23.486], [9.185, 4.88, 22.106], [5.938, 3.311, 18.141], [3.943, 10.449, 23.907], [9.19, 1.099, 23.494], [9.302, 7.65, 19.824], [5.685, 4.881, 22.11], [0.439, 5.214, 23.915], [7.44, 9.02, 22.373], [2.132, 7.708, 19.578], [0.436, 7.653, 23.84], [5.682, 7.608, 21.894], [7.438, 3.648, 20.264], [5.384, 7.729, 16.197], [5.694, 10.138, 22.091], [2.189, 7.613, 21.89], [9.915, 8.521, 15.822], [7.134, 8.283, 15.065], [7.434, 2.395, 23.878], [0.441, 10.451, 23.907], [0.439, 2.394, 23.868], [9.044, 2.144, 19.825], [3.941, 9.021, 22.37], [7.434, 7.654, 23.849], [7.087, 4.933, 18.723], [3.834, 8.619, 20.283], [9.528, 3.664, 15.315], [6.982, 2.235, 15.738], [9.181, 7.61, 21.891], [7.443, 10.45, 23.912], [1.875, 2.376, 14.403], [1.596, 3.319, 18.08], [7.677, 4.971, 16.736], [2.188, 6.361, 23.479], [0.433, 3.578, 20.285], [7.434, 3.767, 22.404], [4.248, 8.44, 17.823], [5.783, 2.074, 19.75], [9.186, 6.361, 23.481], [0.464, 1.218, 16.553], [4.922, 5.829, 17.174], [5.692, 1.099, 23.495], [2.193, 2.357, 21.915], [2.208, 2.351, 16.312], [9.189, 10.138, 22.089], [2.192, 1.099, 23.492], [3.227, 4.182, 16.297], [0.284, 4.86, 18.655], [0.331, 10.282, 18.1], [4.065, 1.637, 16.242], [5.488, 8.385, 11.305], [8.684, 6.177, 14.769], [0.79, 6.758, 13.636], [5.598, 3.878, 15.866], [9.019, 1.976, 16.227], [5.971, 6.309, 19.5], [8.796, 0.513, 17.593], [1.109, 7.569, 15.976], [7.493, 1.08, 20.032], [2.928, 6.757, 15.93], [7.527, 8.653, 20.27], [6.132, 0.82, 14.037], [8.66, 3.43, 11.923], [4.154, 10.439, 17.357], [7.754, 1.824, 12.715], [9.149, 0.297, 12.761], [0.572, 6.418, 19.907], [3.874, 2.902, 20.122], [9.384, 8.778, 18.228], [4.473, 6.832, 10.7], [2.397, 5.894, 18.351], [5.265, 10.826, 18.916], [9.257, 3.273, 18.123], [2.797, 7.353, 9.82]]}, "run_times": ["melt and quench of 2 cells with the learned potential PET-MAD, 64 runs (168 atoms): 2,030 to 7,468 s each on 4 vCPUs (AMD EPYC, Intel Xeon).", "r²SCAN relaxation, 128 runs (168 atoms): 374 to 7,427 s each on 16 vCPUs (AMD EPYC, Intel Xeon).", "HSE06 single point, 3 runs (168 atoms): 549 to 1,929 s each on 16 vCPUs (AMD EPYC, Intel Xeon)."]}